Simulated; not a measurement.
{"formula": "TmCuSn", "space_group": "P6_3/mmc", "property": "Seebeck coefficient against doping and temperature", "of": {"carriers": "holes"}, "method": {"name": "Boltzmann equation at a constant relaxation time, on r²SCAN's bands with spin–orbit coupling", "program": "VASP 6.6.1 and BoltzTraP2 26.3.1", "known_error": "In our tests on six undoped semimetals at 300 K, it had the wrong sign in four, and missed the measured coefficients by 9 to 177 μV/K. In later tests with our DFT code on ScAs and WSi₂, whose bands overlap by over 1 eV, it had the right signs, and missed their small coefficients by up to 7 μV/K. Our only test on a doped crystal whose bands overlap by over 0.1 eV in r²SCAN was Cu₃SbSe₄, which is really a semiconductor, and there it missed measured coefficients by up to 340 μV/K."}, "notes": ["The bands are VASP's, with its own PAW files, since our DFT code can't give spin–orbit coupling with the PAW files that we made to hold 4f in the core. So their gap without the coupling can differ from the ground state's.", "Each mass is that of one parabolic band with as many holes and the same conductivity or Seebeck coefficient. Those are of the holes alone, and count the undoped crystal's own among them.", "The values without an axis are for grains of all orientations side by side.", "While one sign of carrier conducts, the coefficient depends on how the relaxation time changes with energy, and not on its length. The second set of values has scattering in proportion to the density of states, which in doped crystals missed measurements by more, nearly always falling short, and sometimes had the wrong sign. Among undoped semimetals it had the measured sign in CoSi, NbP, NbAs, TaAs and ScAs, but on r²SCAN's bands not in Fe₂VAl.", "Doping only moves the Fermi level in the static crystal's bands, which is crude at 10²¹ per cm³. Phonon drag and polarons are left out, and whether the crystal can be so doped or so heated isn't calculated.", "The remaining notes are on the crystal's structure and ground state.", "A real form can lie above another if it is made at high pressure or temperature. DFT can also misrank two forms, as r²SCAN puts rutile above anatase, and hcp Co above bcc.", "Tm is calculated as trivalent, with its 4f electrons held in the core, so their moment and levels are left out. Its PAW file is pslibrary's, regenerated with an added f projector that was set by agreement with VASP.", "The ground state's values with spin–orbit coupling are our DFT code's without it, plus the changes that VASP finds in r²SCAN, since our DFT code can't add it with our PAW files that hold 4f electrons in the core."], "caution": "Some of these results are doubtful; see the notes after them.", "values": {"net_doping_per_cm3": [1e+18, 1e+19, 1e+20, 1e+21], "seebeck_coefficient_microvolt_per_K": {"300 K": [-2, -2, -2, -2], "600 K": [-4, -4, -4, -3], "900 K": [-5, -5, -5, -3]}, "seebeck_coefficient_with_scattering_by_density_of_states_microvolt_per_K": {"300 K": [5, 5, 5, 1], "600 K": [8, 8, 8, 2], "900 K": [9, 9, 8, 2]}, "seebeck_coefficient_by_axis_microvolt_per_K": {"a": {"300 K": [-4, -4, -4, -5], "600 K": [-8, -8, -8, -9], "900 K": [-11, -11, -12, -12]}, "c": {"300 K": [7, 7, 8, 10], "600 K": [16, 16, 17, 23], "900 K": [23, 23, 24, 37]}}, "conductivity_over_relaxation_time_1e18_per_ohm_m_s": {"300 K": [240, 240, 240, 230], "600 K": [240, 240, 240, 230], "900 K": [240, 240, 240, 240]}, "conductivity_over_relaxation_time_by_axis_1e18_per_ohm_m_s": {"a": {"300 K": [300, 300, 300, 290], "600 K": [300, 300, 300, 290], "900 K": [300, 300, 300, 280]}, "c": {"300 K": [120, 120, 120, 130], "600 K": [120, 120, 120, 130], "900 K": [130, 130, 130, 140]}}, "undoped_seebeck_coefficient_microvolt_per_K": {"300 K": -2, "600 K": -4, "900 K": -5}, "undoped_seebeck_coefficient_with_scattering_by_density_of_states_microvolt_per_K": {"300 K": 5, "600 K": 8, "900 K": 9}, "undoped_seebeck_coefficient_by_axis_microvolt_per_K": {"a": {"300 K": -4, "600 K": -8, "900 K": -11}, "c": {"300 K": 7, "600 K": 16, "900 K": 23}}, "undoped_conductivity_over_relaxation_time_1e18_per_ohm_m_s": {"300 K": 240, "600 K": 240, "900 K": 240}, "undoped_conductivity_over_relaxation_time_by_axis_1e18_per_ohm_m_s": {"a": {"300 K": 300, "600 K": 300, "900 K": 300}, "c": {"300 K": 120, "600 K": 120, "900 K": 130}}, "undoped_carriers_of_each_sign_per_cm3": {"300 K": 1.7e+21, "600 K": 1.8e+21, "900 K": 1.8e+21}, "fermi_level_below_the_valence_band_top_eV": {"300 K": [0.94, 0.94, 0.95, 1.02], "600 K": [0.94, 0.94, 0.95, 1.02], "900 K": [0.95, 0.95, 0.95, 1.02]}, "conductivity_mass_in_electron_masses": {"300 K": [0.47, 0.47, 0.47, 0.5], "600 K": [0.48, 0.48, 0.48, 0.51], "900 K": [0.49, 0.49, 0.49, 0.52]}, "seebeck_mass_in_electron_masses": {"300 K": [0.97, 0.97, 0.97, 0.97], "600 K": [0.97, 0.97, 0.97, 1.0], "900 K": [0.97, 0.97, 0.98, 1.0]}, "overlap_of_these_bands_eV": 1.38}, "structure": {"cell": {"a": 4.448, "c": 7.311}, "sites": [["Tm", "2a", 0, 0, 0], ["Cu", "2c", "1/3", "2/3", 0.25], ["Sn", "2d", "1/3", "2/3", 0.75]], "relaxed_in": "r²SCAN", "starting_structure": "a calculated one from the Materials Project"}, "ground_state": {"method": "r²SCAN", "program": "our DFT code", "energy_above_hull_meV_per_atom": 87, "magnetic_order_without_4f_moments": "none"}, "notes_on_the_results": {"notes": ["The undoped crystal's own electrons and holes change the coefficient by 10 μV/K or more up to 10²¹ per cm³ at 300 K, up to 10²¹ at 600 K and up to 10²¹ at 900 K, and the second set's often at heavier doping and lower temperature too. Those values, of which some even have their sign reversed, hang on the overlap, and on giving electrons and holes the same relaxation time. r²SCAN can close a real gap. In our DFT code and without spin–orbit coupling, HSE06 gives these bands no gap.", "The bands have an overlap of 1.38 eV, against an overlap of 1.37 eV without spin–orbit coupling. A narrow gap or an overlap can change much with the method, and these results with it. The 4f electrons of Tm are held in the core. That leaves out their moments, which would scatter the carriers, and their levels, which may lie in the gap and trap them.", "Within 0.3 eV of their top, the valence bands have maxima at a point near k = (0, 0, 0.13) (2 valleys, shared by 2 bands). Here k is in the reciprocal axes of the conventional cell. Valleys with a barrier of under 15 meV between them count as one.", "BoltzTraP2 interpolated the bands from 718 k-points that symmetry leaves distinct, and misses further points in and around the overlap by about 5 meV.", "If the real crystal has a gap, even HSE06 may leave it too narrow or closed, since the structure was relaxed without one, which can move the bonds that set it.", "The undoped values hang on the overlap, and the coefficient above all on the assumption that electrons and holes have the same relaxation time. At 300, 600 and 900 K the two sets disagree even in its sign, so the bands alone don't settle it.", "No doping that was calculated gives the coefficient the carriers' own sign, so they have no power factor.", "The remaining notes are on the crystal's structure and ground state.", "The crystal lies 87 meV per atom above another structure of this formula, one built by analogy with a form of TmAuSn, in space group F-43m."]}, "run_times": {"this_property": ["VASP, r²SCAN single point, 2 runs (6 atoms): 48 s (48 k-points, light settings) and 2.5 min (486 k-points) on 4 vCPUs (Intel Xeon).", "VASP, r²SCAN single point with band energies (6 atoms, 486 k-points, bands at 95 k-points): 1.9 min on 16 vCPUs (AMD EPYC).", "VASP, r²SCAN+SOC single point with band energies, 4 runs (6 atoms, 486 k-points): from 13 min (bands at 36 k-points) to 25 min (bands at 248 k-points) on 16 vCPUs, summing to 79 min.", "BoltzTraP2, band interpolation and Boltzmann transport (6 atoms, 22 bands, 718 irreducible k-points): 38 s on 4 vCPUs (AMD EPYC).", "BoltzTraP2, band interpolation and search for valleys (6 atoms, 22 bands, 718 irreducible k-points): 28 s on 4 vCPUs (AMD EPYC).", "Together these used 22 vCPU-hours."]}}